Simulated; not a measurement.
{"formula": "Mg2InPN4", "space_group": "Pmn2_1", "property": "point defect", "of": {"defect": "Li on Mg's site"}, "method": {"name": "r²SCAN supercell at one k-point, searched from several starting structures in PBEsol, corrected for its size, and set against HSE06's band edges", "program": "VASP 6.6.1, with our DFT code for the band edges and the permittivity, and pydefect 0.10.1 for the correction", "known_error": "Twenty-four acceptors' levels were 0.26 eV from measured ones on average, and mostly too deep, and localised holes were up to 0.8 eV too deep; formation energies were 0.5 eV off for Schottky and Frenkel pairs, nearly all in halides, and a like calculation of neutral oxygen vacancies was 0.8 eV off."}, "notes": ["Charges from +1 to −1 were calculated, in a supercell of 64 atoms whose images lie 10.0 Å apart. There, at one mean-value k-point, away from Γ, VASP relaxed nine defect structures with PBEsol, and then, with r²SCAN, the best at each charge that the defect held. A relaxation stops, often at its first step in the second functional, once it is predicted to gain under 4 meV more in the first or 8 meV in the second, and that gain is counted. One that runs out of steps may have up to 50 meV left. The size correction (after Kumagai and Oba) uses a static permittivity of 7.8 to 9.9 by axis.", "The remaining notes are on the crystal's structure and ground state.", "The gap in r²SCAN is typically 20 to 30% too narrow, by our tests."], "caution": "Some of these results are doubtful; see the notes after them.", "structure": {"cell": {"a": 6.433, "b": 5.662, "c": 5.23}, "sites": [["Mg", "4b", 0.2472, 0.169, 0], ["In", "2a", 0, 0.3522, 0.4981], ["P", "2a", 0, 0.676, 0.9925], ["N", "2a", 0, 0.3938, 0.0828], ["N", "2a", 0, 0.6898, 0.6775], ["N", "4b", 0.2078, 0.8188, 0.1046]], "relaxed_in": "r²SCAN", "starting_structure": "a calculated one from the Alexandria database"}, "values": {"host_band_gap_eV": 3.22, "stable_charges": [0, -1], "further_charges_may_be_stable": true, "transition_levels": [{"charges": "0/-1", "above_valence_band_eV": 0.94, "below_conduction_band_eV": 2.28, "kind": "hole localised at the defect"}], "formation_energy_with_fermi_level_at_valence_band_top_eV": {"+1": 2.39, "0": 1.67, "-1": 2.61}, "formation_energy_with_fermi_level_in_mid_gap_eV": 1.0, "growth_for_these_energies": {"chemical_potentials_from_elements_at_0_K_eV": {"Li": -0.98, "Mg": -1.84}, "in_equilibrium_with": ["the phases into which the crystal would decompose, in its place", "elemental In", "solid InN from the Materials Project", "solid Mg₂PN₃ from the Materials Project", "solid LiPN₂ from the Materials Project", "solid Li₇PN₄ from the Materials Project"]}, "unpaired_electrons": {"0": 1, "-1": 0}, "capture_of_a_carrier": {"charge_before": 0, "captures": "electron", "zero_phonon_line_eV": 2.28, "relaxation_energy_eV": 0.76, "mean_phonon_energy_meV": 70, "huang_rhys_factor": 10.9, "classical_barrier_to_nonradiative_capture_eV": 0.76, "emission_peak_if_radiative_eV": 1.52, "emission_width_at_300_K_eV": 0.58}}, "ground_state": {"method": "r²SCAN", "program": "our DFT code", "energy_above_hull_meV_per_atom": 8, "magnetic_order": "none"}, "notes_on_the_results": {"notes": ["Aligned by the mean electrostatic potential, HSE06's valence-band top lies 0.65 eV below r²SCAN's, and its conduction-band bottom 0.19 eV above r²SCAN's, whose gap is 2.38 eV with the supercell's settings. Unless it is said below, a deep level stays put while those edges move, so its depth changes by that edge's shift.", "At the level (0/−1) the hole is localised on a pair of N that were 2.70 Å apart. Its energy is taken from the orbital that it empties, in the distorted cell with that orbital filled, since r²SCAN would spread it out, and moves with the valence-band top from r²SCAN to HSE06. It isn't known whether the defect can turn positive, since no starting structure put a second hole into the first one's distortion.", "At a charge of −1, it has 4 N at 2.02 to 2.11 Å, where Mg had 4 N at 2.04 to 2.09 Å. At a charge of 0 the defect has the localised hole. It is shared by two N, which close from 2.70 to 2.53 Å and hold 51% and 24% of its orbital.", "At a charge of +1 it or the atoms near it can rearrange, but the best such structure that was found misses being stable by 0.71 eV where it comes nearest: it has 4 N at 2.04 to 2.14 Å, where Mg had 4 N at 2.04 to 2.09 Å, and one N atom has moved 0.8 Å towards the defect's site.", "By these energies the crystal can't form from N₂ at 1000 K and 1 bar (−1.03 eV for N), so, of the growths that its competing phases allow, the one that needs the least of that gas is taken, whether or not it is the best. These energies put the crystal 8 meV per atom above its competing phases of other formulas, which is within the functional's error, so it is taken as level with them, which narrows the chemical potentials' range or fixes them.", "At a charge of 0 the defect can capture an electron from the conduction-band bottom, which frees 2.28 eV. The atoms then move, by 1.7 amu^½ Å in mass-weighted distance, and give 0.76 eV to phonons, so the emission peaks at 1.52 eV. Of that relaxation, 0.23 eV is the correction for the cell's size, mostly for the ions' polarisation beyond it. The motion and its forces are only those within the cell. By the forces that set off that motion, the phonons' mean energy is 70 meV, and so the Huang–Rhys factor is 11. That makes the band 0.54 eV wide at half its height in the cold, and 0.58 eV at 300 K. The two states' parabolas cross 0.76 eV up, which is the classical barrier to capture without light. Any error in HSE06's gap passes into these energies. Stiff modes rule the phonons' mean energy, so the Huang–Rhys factor is a lower bound. In our tests in GaN, this method's emission peaks were 0.15 to 0.9 eV too low.", "With the Fermi level less than 0.60 eV below the conduction-band bottom its energy is below zero, so it would form until it had pushed the Fermi level back.", "Only the nearest neighbours are listed, so longer bonds may be left out. HSE06 often makes so wide a gap too narrow, by a few tenths of an eV or, in the widest, by over 2 eV, so levels may lie further from one edge or both than is given, and one just inside the true gap may be missed. The edges' error also passes into the formation energies of charged states, and of those with a shallow or localised carrier."]}, "run_times": {"this_property": ["Our DFT code, r²SCAN single point (16 atoms, 48 k-points): 7 s on 4 vCPUs (Intel Xeon 6975P-C).", "Our DFT code, HSE06 single point with band energies (16 atoms, 54 k-points, bands at 2 k-points): 54 s on 16 vCPUs (AMD EPYC).", "Our DFT code, r²SCAN single point with band energies (16 atoms, 108 k-points, bands at 4 k-points): 18 s on 4 vCPUs (AMD EPYC).", "Our DFT code, r²SCAN DFPT Γ-point phonons, permittivity and Born charges with their ground state (16 atoms, 96 k-points, further k-points of its own for the field's response): 52 s on 16 vCPUs (AMD EPYC).", "pydefect, finite-size charge corrections, 15 runs: 2 to 3 s each on 4 vCPUs, summing to 36 s.", "Its runs, timed or not, include those on the perfect crystal, and any on an element, but not those behind its hull of competing phases."]}}